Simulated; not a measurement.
{"formula": "C14H9Cl2N3O3S", "space_group": "P-1", "property": "electric field gradients and quadrupole couplings", "method": {"name": "r²SCAN+rVV10", "program": "dft", "known_error": "In our tests on 74 crystals, 83 quadrupole couplings of various elements lay typically 10% from the measured ones, and within 25% four times in five, though small ones can be far off."}, "notes": ["The gradients are for atoms at rest. Vzz is the tensor's principal value of largest size. A coupling is the size of eQVzz/h, for the isotope's tabulated quadrupole moment Q (Stone, IAEA, INDC(NDS)-0833, 2021). A site's number counts its element's sites in the structure's order.", "Our tests had no ²H, and no ¹⁴N in a molecule. Where water or a CH₃, NH₃ or NH₄ group turns, a measured coupling is an average, and can be far smaller."], "caution": "Some of these results are doubtful; see the notes after them.", "values": {"sites": {"C1": {"Vzz_1e21_V_per_m2": -2.82, "asymmetry": 0.92}, "C2": {"Vzz_1e21_V_per_m2": 2.46, "asymmetry": 0.37}, "C3": {"Vzz_1e21_V_per_m2": -2.79, "asymmetry": 0.22}, "C4": {"Vzz_1e21_V_per_m2": 3.02, "asymmetry": 0.96}, "C5": {"Vzz_1e21_V_per_m2": -2.31, "asymmetry": 0.83}, "C6": {"Vzz_1e21_V_per_m2": 2.41, "asymmetry": 0.3}, "C7": {"Vzz_1e21_V_per_m2": 2.48, "asymmetry": 0.16}, "C8": {"Vzz_1e21_V_per_m2": 3.35, "asymmetry": 0.72}, "C9": {"Vzz_1e21_V_per_m2": 3.7, "asymmetry": 0.26}, "C10": {"Vzz_1e21_V_per_m2": 1.99, "asymmetry": 0.7}, "C11": {"Vzz_1e21_V_per_m2": -3.02, "asymmetry": 0.75}, "C12": {"Vzz_1e21_V_per_m2": 3.9, "asymmetry": 0.16}, "C13": {"Vzz_1e21_V_per_m2": 3.68, "asymmetry": 0.25}, "C14": {"Vzz_1e21_V_per_m2": 3.01, "asymmetry": 0.04}, "H1": {"Vzz_1e21_V_per_m2": 2.89, "asymmetry": 0.09, "isotope": "2H", "quadrupole_coupling_size_MHz": 0.199, "highest_NQR_line_MHz": 0.154}, "H2": {"Vzz_1e21_V_per_m2": 2.93, "asymmetry": 0.21, "isotope": "2H", "quadrupole_coupling_size_MHz": 0.202, "highest_NQR_line_MHz": 0.162}, "H3": {"Vzz_1e21_V_per_m2": 3.37, "asymmetry": 0.19, "isotope": "2H", "quadrupole_coupling_size_MHz": 0.233, "highest_NQR_line_MHz": 0.186}, "H4": {"Vzz_1e21_V_per_m2": 2.86, "asymmetry": 0.07, "isotope": "2H", "quadrupole_coupling_size_MHz": 0.198, "highest_NQR_line_MHz": 0.152}, "H5": {"Vzz_1e21_V_per_m2": 2.74, "asymmetry": 0.02, "isotope": "2H", "quadrupole_coupling_size_MHz": 0.189, "highest_NQR_line_MHz": 0.143}, "H6": {"Vzz_1e21_V_per_m2": 2.84, "asymmetry": 0.07, "isotope": "2H", "quadrupole_coupling_size_MHz": 0.196, "highest_NQR_line_MHz": 0.151}, "H7": {"Vzz_1e21_V_per_m2": 2.73, "asymmetry": 0.08, "isotope": "2H", "quadrupole_coupling_size_MHz": 0.189, "highest_NQR_line_MHz": 0.145}, "H8": {"Vzz_1e21_V_per_m2": 2.86, "asymmetry": 0.03, "isotope": "2H", "quadrupole_coupling_size_MHz": 0.197, "highest_NQR_line_MHz": 0.15}, "H9": {"Vzz_1e21_V_per_m2": 2.86, "asymmetry": 0.06, "isotope": "2H", "quadrupole_coupling_size_MHz": 0.197, "highest_NQR_line_MHz": 0.151}, "O1": {"Vzz_1e21_V_per_m2": -15.0, "asymmetry": 0.17, "isotope": "17O", "quadrupole_coupling_size_MHz": 9.26, "highest_NQR_line_MHz": 2.76}, "O2": {"Vzz_1e21_V_per_m2": -22.0, "asymmetry": 0.7, "isotope": "17O", "quadrupole_coupling_size_MHz": 13.6, "highest_NQR_line_MHz": 3.79}, "O3": {"Vzz_1e21_V_per_m2": -22.0, "asymmetry": 0.68, "isotope": "17O", "quadrupole_coupling_size_MHz": 13.6, "highest_NQR_line_MHz": 3.8}, "N1": {"Vzz_1e21_V_per_m2": -6.71, "asymmetry": 0.54, "isotope": "14N", "quadrupole_coupling_size_MHz": 3.32, "highest_NQR_line_MHz": 2.94}, "N2": {"Vzz_1e21_V_per_m2": -6.78, "asymmetry": 0.42, "isotope": "14N", "quadrupole_coupling_size_MHz": 3.35, "highest_NQR_line_MHz": 2.86}, "N3": {"Vzz_1e21_V_per_m2": -2.64, "asymmetry": 0.1, "isotope": "14N", "quadrupole_coupling_size_MHz": 1.3, "highest_NQR_line_MHz": 1.01}, "S": {"Vzz_1e21_V_per_m2": -19.9, "asymmetry": 0.99, "isotope": "33S", "quadrupole_coupling_size_MHz": 33.5, "highest_NQR_line_MHz": 19.3}, "Cl1": {"Vzz_1e21_V_per_m2": 36.0, "asymmetry": 0.15, "Vzz_axis": "towards a neighbouring C", "isotope": "35Cl", "quadrupole_coupling_size_MHz": 71.0, "highest_NQR_line_MHz": 35.7}, "Cl2": {"Vzz_1e21_V_per_m2": 35.8, "asymmetry": 0.13, "Vzz_axis": "towards a neighbouring C", "isotope": "35Cl", "quadrupole_coupling_size_MHz": 70.6, "highest_NQR_line_MHz": 35.4}}}, "structure": {"cell": {"a": 6.866, "b": 8.085, "c": 13.775, "alpha": 73.75, "beta": 81.89, "gamma": 77.64}, "sites": [["C", "2i", 0.008, 0.2338, 0.0371], ["C", "2i", 0.0627, 0.6769, 0.1392], ["C", "2i", 0.103, 0.4052, 0.8358], ["C", "2i", 0.1092, 0.7615, 0.0389], ["C", "2i", 0.1454, 0.4599, 0.6492], ["C", "2i", 0.1727, 0.3165, 0.0113], ["C", "2i", 0.2202, 0.4021, 0.9114], ["C", "2i", 0.2437, 0.7442, 0.5515], ["C", "2i", 0.3051, 0.0192, 0.431], ["C", "2i", 0.3068, 0.8411, 0.4471], ["C", "2i", 0.3686, 0.112, 0.3351], ["C", "2i", 0.3731, 0.761, 0.3675], ["C", "2i", 0.4359, 0.0347, 0.2553], ["C", "2i", 0.4376, 0.8575, 0.2725], ["H", "2i", 0.1567, 0.6728, 0.1966], ["H", "2i", 0.1942, 0.6197, 0.7276], ["H", "2i", 0.1876, 0.5483, 0.4971], ["H", "2i", 0.2616, 0.3158, 0.0705], ["H", "2i", 0.2564, 0.0834, 0.4918], ["H", "2i", 0.3478, 0.4676, 0.8915], ["H", "2i", 0.3798, 0.622, 0.3787], ["H", "2i", 0.4898, 0.1116, 0.1828], ["H", "2i", 0.4919, 0.7934, 0.212], ["O", "2i", 0.2327, 0.8069, 0.6242], ["O", "2i", 0.3243, 0.3605, 0.3916], ["O", "2i", 0.4184, 0.3819, 0.2325], ["N", "2i", 0.1506, 0.5024, 0.7362], ["N", "2i", 0.2018, 0.5809, 0.5614], ["N", "2i", 0.3701, 0.2972, 0.3183], ["S", "2i", 0.0868, 0.277, 0.6381], ["Cl", "2i", 0.0504, 0.8705, 0.8382], ["Cl", "2i", 0.3212, 0.8555, 0.0097]], "relaxed_in": "r²SCAN+rVV10", "starting_structure": "a measured one from the Crystallography Open Database"}, "ground_state": {"method": "r²SCAN+rVV10", "program": "dft", "energy_above_hull_meV_per_atom": 369, "magnetic_order": "none"}, "notes_on_the_results": {"notes": ["By Löwdin's projections, Cl1's p orbital along the axis of Vzz holds 1.25 electrons, and the two across it 1.93 each on average; Cl2's p orbital along the axis of Vzz holds 1.27 electrons, and the two across it 1.93 each on average. These counts move charge from anions to cations, so they compare only between sites with like neighbours, and to about 0.03 electron. In our tests such counts followed large changes of a gradient, but not always those of about 10%.", "Where the asymmetry is near 1, Vzz's sign and axis say little.", "The remaining notes are on the crystal's structure and ground state.", "Its volume ends 6% smaller than in the measured structure from which it began. The calculation leaves out thermal and zero-point expansion.", "In our tests on crystals of molecules, so narrow a gap in r²SCAN+rVV10 was typically 25 to 40% narrower than HSE06's, which may itself be too narrow."]}, "run_times": {"this_property": ["r²SCAN+rVV10 single point with electric field gradients (64 atoms, 64 k-points): 55 s on 16 vCPUs (Intel Xeon).", "r²SCAN+rVV10 single point (64 atoms, 64 k-points): 1.7 min on 16 vCPUs (Intel Xeon).", "Together these used 42 vCPU-minutes."]}}